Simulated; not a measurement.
{"subject": "A step of wet etching: the Ge–Si bond of GeH₂(SiH₃)–SiH₃, attacked in water by water, with no further water molecules", "context": "The cluster is a free molecule that stands for one site of SiGe, with no lattice to hold it. The etchant is met in rinses and every aqueous bath. Clusters and etchants are crossed systematically, so this needn't be a workable etch, and one step's rate isn't a film's etch rate.", "cluster_smiles": "[SiH3][GeH2:1][SiH3:2]", "etchant_smiles": "[OH2:3]", "numbered_atoms": "1 is the centre, 2 leaves it, and 3 or an atom like it attacks. Protons on N, O, S and halogens are free to move, so the names are of the starting forms.", "total_charge": 0, "method": {"search": "A learned potential (OrbMol-v2), with a correction for the solvent that we fitted to DFT, searched at random for the complexes, intermediates and saddles, with protons passing directly or by way of the other molecules. It kept only paths on which the named etchant breaks the named bond, though a water may bind the centre too, and which leave the cluster's other bonds whole. So an attack by another of the molecules, on another bond or on a capping group may be faster. Most of that search ran on a quicker network that we taught to copy the potential, which then refined the lowest. All structures are closed shells, so no path by way of radicals, or of the solid's own electrons and holes, was searched.", "structures_and_vibrations": "B3LYP-D4 in PySCF, in a C-PCM continuum of water with SMD's radii (but at least 2 Å for metals), then converged the lowest candidates, followed each saddle downhill to both its ends by relaxations in short steps, and gave the vibrations, by differences of its forces. Its basis is def2-SVP on H to F, and def2-TZVP on heavier atoms without the main groups' f functions, with diffuse functions on N, chalcogens and halogens. Every structure, vibration and energy here is from DFT or beyond. ", "energies": "Final energies are single points by PySCF, in the def2-TZVPD basis with density fitting, in SMD's continuum of water at 25 °C, with SMD18's radii for Br and I and at least 2 Å for each metal. Elements past Kr have def2's scalar-relativistic core potentials, and there is no other relativity, no spin–orbit coupling and no counterpoise correction. The second continuum is C-PCM, with 1.2 times the van der Waals radii (1.32 Å for H, and at least 2.4 Å for metals) and no surface tensions. The values in a vacuum are on the same structures. There most ions with two or more negative charges don't bind their last electrons, which only the basis holds in. CCSD(T) is a composite estimate of its basis limit in a vacuum, with ωB97M-V's solvation energy added: Hartree–Fock in quadruple zeta, MP2's correlation extrapolated from triple and quadruple zeta (both by PySCF), and Psi4's DLPNO-CCSD(T) less its local MP2 in triple zeta, with its normal cut-offs, but for a tight one on pairs and looser ones on triples. The bases are jun-cc-pV(n+d)Z for H, B to F and Al to Cl, cc-pwCVnZ for the d block, and aug-cc-pwCVnZ less its highest diffuse shell for the heavier p block, with core potentials from Cu on. The d block's outer cores and the heavier p block's d shells are correlated, and other cores are frozen. On 14 small reactions of ours, the local approximation was 0.014 eV (0.6% of their mean size) from canonical CCSD(T) on average, and at most 0.04 eV (3%), and bound every complex a little too weakly.", "charges_and_bond_orders": "Charges, Wiberg's bond orders (both in intrinsic atomic orbitals) and frontier levels are ωB97M-V's in SMD. Atoms are numbered by their lines in that point's own structure, and angles are in degrees.", "free_energies": "A free energy adds to each method's energy the zero-point and thermal terms of a rigid rotor and harmonic oscillator, with Grimme's free-rotor entropy for soft modes, at 1 mol/L. Each state is the lowest arrangement that was found for it, with no symmetry number or entropy of conformers, so values are for one bond. Changes of conformer and of hydrogen bonds, the moves of protons away from an intermediate's centre or within the reactants' and products' complexes, and a metal's uptake of water are all taken to be fast.", "barriers_and_rates": "The barrier is the largest rise in free energy along the path, from the separate reactants, their complex, or any intermediate that is reached before that rise's top. B3LYP-D4, with estimated thermal terms, judges which minima off the path are so reached. But where such a minimum seemed deep enough to raise the barrier, and its way in lay within about 30 kJ/mol of that top, ωB97M-V at 25 °C settles it for all methods. Every method's barrier is along the path that is lowest by ωB97M-V, which needn't be its own lowest. Rates are Eyring's, with no tunnelling or recrossing. The continuum is that of pure water at 25 °C at every temperature, which is a rough stand-in for a hot or concentrated bath, and its own entropy is counted in the energy. Bringing molecules together costs a gas's entropy here, so a barrier from the separate reactants probably grows too fast with temperature, by roughly 15 kJ/mol in 100 K, and these rates give no reliable activation energy."}, "known_errors": "These calculations missed their check against measurements, in every method. On 31 measured rates of molecules in water, ωB97M-V's barriers are 13 kJ/mol (17%) off on average, which is over a hundredfold in rate. It orders 49 of 53 clearly different pairs of molecules' rates rightly, but its differences are about as far off as the measured ones are large. Against 19 etch rates of Si, Ge and their compounds, each taken as one site's barrier, it's 27 kJ/mol (30%) off, and orders only 16 of 21 clear pairs rightly, so it doesn't predict selectivities. Its 22 activation energies are 30 kJ/mol (51%) too low on average. No molecule tested an oxidation, fluoride's attack on Si, or any bond of Si or Ge but Si–O, and nothing tested HfO₂, ZrO₂, a low-k film or any III–V compound but AlN. For bonds of Ge, ωB97M-V rightly makes SiGe slower than Si in TMAH, but with a barrier 40 kJ/mol (46%) too high. That of Ge in H₂O₂ is 57 (83%) too high, which wrongly makes it slower than Si there, though it really etches far faster. In our own tests, three new searches in place of the one, with an earlier and less thorough way of following them up, moved 102 barriers by 4 kJ/mol (6%) on average, 13 of them by over 10, and by at most 26. Converging and vibrating the structures again in a triple-zeta basis on every atom moved 21 smaller cases' barriers by 1.2 kJ/mol (1.4%) on average, and by at most 4. The forces leave out the grid's response. Adding it, on a finer grid, moved 34 structures' free energies by 0.3 kJ/mol on average (0.4% of a typical barrier), and by at most 3.", "separate_reactants": {"about": "The zero of every level is the cluster alone at 1 mol/L, and the etchant together with its waters at 55.3 mol/L, each in the continuum.", "cluster": {"centre": "Ge2", "centre's_charge": 0.05, "centre's_neighbours": [{"atoms": "Ge2–Si3", "group": "SiH₃, which leaves", "length_ang": 2.391, "bond_order": 1.0, "charge": 0.44}, {"atoms": "Ge2–Si1", "group": "SiH₃", "length_ang": 2.391, "bond_order": 1.0, "charge": 0.44, "angle_from_the_leaving_atom": 111}, {"atoms": "Ge2–H7", "group": "H", "length_ang": 1.545, "bond_order": 0.97, "charge": -0.07, "angle_from_the_leaving_atom": 109}, {"atoms": "Ge2–H8", "group": "H", "length_ang": 1.545, "bond_order": 0.97, "charge": -0.07, "angle_from_the_leaving_atom": 109}], "highest_filled_eV": -9.633, "lowest_empty_eV": 1.108}, "etchant_with_its_waters": {"molecules": "H₂O", "highest_filled_eV": -11.678}}, "mechanism": "direct: no adduct of the new group was found to lie on the path", "lowest_path_found": [{"point": "the reactants' complex", "molecules": "GeSi₂H₈ + H₂O", "free_energy_at_25_C_kJ_per_mol": {"ωB97M-V": 10.2, "PBE0-D3(BJ)": 8.7, "r²SCAN-D4": 10.0, "LC-ωPBE-D3(BJ)": 9.5, "CCSD(T)": 10.7, "ωB97M-V in C-PCM": 17.0}, "energy_without_thermal_terms_by_ωB97M-V_kJ_per_mol": -9.7, "centre": "Ge2", "centre's_charge": 0.05, "centre's_neighbours": [{"atoms": "Ge2–Si3", "group": "SiH₃, which leaves", "length_ang": 2.39, "bond_order": 1.0, "charge": 0.44}, {"atoms": "Ge2–Si1", "group": "SiH₃", "length_ang": 2.391, "bond_order": 1.0, "charge": 0.44, "angle_from_the_leaving_atom": 111}, {"atoms": "Ge2–H8", "group": "H", "length_ang": 1.545, "bond_order": 0.97, "charge": -0.07, "angle_from_the_leaving_atom": 110}, {"atoms": "Ge2–H9", "group": "H", "length_ang": 1.546, "bond_order": 0.97, "charge": -0.07, "angle_from_the_leaving_atom": 109}], "imaginary_modes_counted_as_real_per_cm": ["52i"]}, {"point": "saddle 1", "what": "Between the two ends of its descents, Ge2–O4 forms, Ge2–Si3 breaks and H13 moves from O4 to Si3.", "unstable_mode_per_cm": "214i", "that_mode_mostly_changes": ["Si3–H13", "Ge2–Si3"], "free_energy_at_25_C_kJ_per_mol": {"ωB97M-V": 214.6, "PBE0-D3(BJ)": 209.9, "r²SCAN-D4": 210.3, "LC-ωPBE-D3(BJ)": 232.1, "CCSD(T)": 230.1, "ωB97M-V in C-PCM": 219.3}, "energy_without_thermal_terms_by_ωB97M-V_kJ_per_mol": 187.2, "centre": "Ge2", "centre's_charge": 0.5, "centre's_neighbours": [{"atoms": "Ge2–Si3", "group": "SiH₃, which leaves", "length_ang": 3.108, "bond_order": 0.36, "charge": -0.12}, {"atoms": "Ge2–Si1", "group": "SiH₃", "length_ang": 2.381, "bond_order": 0.98, "charge": 0.45, "angle_from_the_leaving_atom": 79}, {"atoms": "Ge2–O4", "group": "OH₂", "length_ang": 2.051, "bond_order": 0.42, "charge": -0.65, "hydrogen_bonds_accepted": 0, "angle_from_the_leaving_atom": 73}, {"atoms": "Ge2–H8", "group": "H", "length_ang": 1.533, "bond_order": 0.95, "charge": -0.06, "angle_from_the_leaving_atom": 80}, {"atoms": "Ge2–H9", "group": "H", "length_ang": 1.556, "bond_order": 0.9, "charge": -0.11, "angle_from_the_leaving_atom": 159}], "other_changing_bonds": [{"atoms": "Si3–H13", "length_ang": 2.412, "bond_order": 0.1}]}, {"point": "the products' complex", "molecules": "GeSiH₆O + SiH₄", "free_energy_at_25_C_kJ_per_mol": {"ωB97M-V": 20.5, "PBE0-D3(BJ)": 34.3, "r²SCAN-D4": 26.4, "LC-ωPBE-D3(BJ)": 27.7, "CCSD(T)": 29.3, "ωB97M-V in C-PCM": 24.6}, "energy_without_thermal_terms_by_ωB97M-V_kJ_per_mol": 2.6, "centre": "Ge2", "centre's_charge": 0.66, "centre's_neighbours": [{"atoms": "Ge2–Si3", "group": "SiH₄, which leaves", "length_ang": 4.247, "bond_order": 0, "charge": 0.57}, {"atoms": "Ge2–Si1", "group": "SiH₃", "length_ang": 2.399, "bond_order": 0.97, "charge": 0.41}, {"atoms": "Ge2–O4", "group": "OH", "length_ang": 1.836, "bond_order": 0.73, "charge": -0.89, "hydrogen_bonds_accepted": 0}, {"atoms": "Ge2–H8", "group": "H", "length_ang": 1.538, "bond_order": 0.95, "charge": -0.09}, {"atoms": "Ge2–H9", "group": "H", "length_ang": 1.544, "bond_order": 0.93, "charge": -0.11}]}], "barrier": {"at_25_C_kJ_per_mol": {"ωB97M-V": 214.6, "PBE0-D3(BJ)": 209.9, "r²SCAN-D4": 210.3, "LC-ωPBE-D3(BJ)": 232.1, "CCSD(T)": 230.1, "ωB97M-V in C-PCM": 219.3}, "range_over_the_methods_kJ_per_mol": 22.2, "that_range_as_percent_of_ωB97M-V's_barrier": 10, "by_ωB97M-V_it_runs": "from the separate reactants to saddle 1", "its_parts_by_ωB97M-V_kJ_per_mol": {"energy_in_a_vacuum": 207.2, "the_continuum": -20.0, "zero_point_energy": 3.6, "thermal_enthalpy": -2.0, "minus_T_times_entropy": 25.8}, "the_same_rise_by_the_structures'_B3LYP-D4_kJ_per_mol": 219.6}, "rates": [{"celsius": 25, "barrier_by_ωB97M-V_kJ_per_mol": 214.6, "log10_of_the_rate_per_second_in_pure_water": {"ωB97M-V": -24.8, "PBE0-D3(BJ)": -24.0, "r²SCAN-D4": -24.1, "LC-ωPBE-D3(BJ)": -27.9, "CCSD(T)": -27.5, "ωB97M-V in C-PCM": -25.6}}, {"celsius": 80, "barrier_by_ωB97M-V_kJ_per_mol": 219.2, "log10_of_the_rate_per_second_in_pure_water": {"ωB97M-V": -19.6, "PBE0-D3(BJ)": -18.9, "r²SCAN-D4": -18.9, "LC-ωPBE-D3(BJ)": -22.2, "CCSD(T)": -21.8, "ωB97M-V in C-PCM": -20.3}}, {"celsius": 160, "barrier_by_ωB97M-V_kJ_per_mol": 225.8, "log10_of_the_rate_per_second_in_pure_water": {"ωB97M-V": -14.3, "PBE0-D3(BJ)": -13.7, "r²SCAN-D4": -13.8, "LC-ωPBE-D3(BJ)": -16.4, "CCSD(T)": -16.1, "ωB97M-V in C-PCM": -14.8}}], "net_reaction": {"about": "That bond's reaction with the neutral reagent, between separate molecules in the continuum with no explicit water, each at 1 mol/L but for water, which is pure. Against eight measured equilibria, ωB97M-V's net reactions are 28 kJ/mol (109%) too favourable for the four in which HF replaces a borate's OH, and 6 (47%) off on average for the rest.", "smiles": "O + [SiH3][GeH2][SiH3] >> [OH][GeH2][SiH3] + [SiH4]", "free_energy_at_25_C_kJ_per_mol": {"ωB97M-V": -3.8, "PBE0-D3(BJ)": 12.1, "r²SCAN-D4": 2.0, "LC-ωPBE-D3(BJ)": 5.4, "CCSD(T)": 4.0, "ωB97M-V in C-PCM": -3.7}, "energy_without_thermal_terms_by_ωB97M-V_kJ_per_mol": 14.4}, "starts_in_the_search": 16103, "series": ["Ge–SiH₃, with H or SiH₃ on the centre, in which what changes is the number of SiH₃ groups on the centre", "Ge(SiH₃)–SiH₃, with H or OH on the centre, in which what changes is the number of OH groups on the centre", "Ge(SiH₃)–SiH₃, with H or F on the centre, in which what changes is the number of F groups on the centre", "MH₂ with two M′H₃ groups, one of which leaves, in which what changes is the elements M and M′", "GeH₂(SiH₃)–SiH₃ with each etchant"], "structures_ang": {"the separate cluster": ["Si -1.481 -1.152 -0.720", "Ge -0.502 0.791 0.270", "Si 1.864 0.550 0.514", "H -1.223 -2.344 0.131", "H -2.951 -0.991 -0.875", "H -0.888 -1.396 -2.061", "H -0.806 2.025 -0.609", "H -1.141 1.042 1.655", "H 2.465 1.764 1.126", "H 2.170 -0.618 1.382", "H 2.494 0.328 -0.813"], "the reactants' complex": ["Si -1.119 -1.672 -0.600", "Ge 1.010 -0.606 -0.392", "Si 0.870 1.716 -0.942", "O -0.784 0.707 2.790", "H -1.056 -3.094 -0.170", "H -2.118 -0.965 0.245", "H -1.579 -1.624 -2.013", "H 2.038 -1.302 -1.311", "H 1.516 -0.756 1.062", "H -0.161 2.375 -0.099", "H 0.487 1.880 -2.369", "H 2.171 2.399 -0.721", "H 0.040 0.259 2.541", "H -1.316 0.683 1.980"], "saddle 1": ["Si -1.323 1.115 -1.033", "Ge -0.274 0.822 1.084", "Si 0.400 -1.888 -0.281", "O 1.769 0.644 1.085", "H -2.300 2.237 -0.993", "H -0.258 1.440 -2.013", "H -2.015 -0.135 -1.423", "H -0.839 -0.148 2.128", "H -0.036 2.190 1.786", "H 1.321 -3.019 0.125", "H 0.358 -2.079 -1.779", "H -0.940 -2.454 0.123", "H 1.876 -0.135 0.472", "H 2.261 1.408 0.721"], "the products' complex": ["Si -1.982 0.224 -0.192", "Ge -0.514 -1.338 -1.268", "Si 1.831 1.401 0.976", "O 0.104 -2.527 -0.012", "H -1.336 0.752 1.037", "H -2.284 1.354 -1.108", "H -3.249 -0.453 0.185", "H -1.222 -2.266 -2.271", "H 0.716 -0.674 -1.921", "H 3.286 1.654 0.832", "H 1.119 1.899 -0.226", "H 1.321 2.101 2.180", "H 1.595 -0.057 1.115", "H 0.615 -2.069 0.674"]}, "run_times": ["search by a learned potential (OrbMol-v2) plus a model of solvation, 2 runs (11 to 14 atoms): 19 to 623 s each on 16 vCPUs (AMD EPYC).", "convergence of saddles, with the descents to their ends, by B3LYP-D4 in C-PCM water, in PySCF (14 atoms): 444 s on 4 vCPUs (AMD EPYC).", "relaxation of the lowest candidates by B3LYP-D4 in C-PCM water, in PySCF, 6 runs (3 to 14 atoms): 15 to 177 s each on 4 vCPUs (AMD EPYC, Intel Xeon).", "vibrations by B3LYP-D4 in C-PCM water, in PySCF, 7 runs (3 to 14 atoms): 7 to 304 s each on 4 vCPUs (AMD EPYC, Intel Xeon).", "search by a learned potential (OrbMol-v2) plus a model of solvation, 3 runs (3 to 9 atoms): 10 to 30 s each on 4 vCPUs (AMD EPYC).", "def2-TZVPD single points in PySCF, in four functionals in SMD water, and in ωB97M-V also in C-PCM and a vacuum, 7 runs (3 to 14 atoms): 18 to 141 s each on 4 vCPUs (AMD EPYC, Intel Xeon)."]}